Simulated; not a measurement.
{"formula": "LiBaAs", "space_group": "P-6m2", "property": "point defect", "of": {"defect": "La on Ba's site"}, "method": {"name": "DD-RSH-CAM supercell at one k-point, with the atoms held where r²SCAN+rVV10 left them after a search in PBEsol, and corrected for its size", "program": "VASP 6.6.1, with our DFT code for the band gap and the permittivities, and pydefect 0.10.1 for the correction", "known_error": "Seventeen donors' levels were 0.19 eV from measured ones on average, but the six deeper than 0.1 eV were 0.4 off and the worst 1.7."}, "notes": ["Charges from +1 to −3 were calculated, in a supercell of 48 atoms whose images lie 11.9 Å apart. There, at one mean-value k-point, away from Γ, VASP relaxed 16 defect structures with PBEsol, and then, with r²SCAN+rVV10, the best at each charge that the defect held. A relaxation stops, often at its first step in the second functional, once it is predicted to gain under 4 meV more in the first or 8 meV in the second, and that gain is counted. One that runs out of steps may have up to 50 meV left. The size correction (after Kumagai and Oba) uses a static permittivity of 14 to 31 by axis.", "Where La has a partly filled d or f shell, its levels are less sure, since its structures and spins come from semilocal functionals, and a hybrid too can misplace such a shell.", "Only the nearest neighbours are listed, so longer bonds may be left out.", "The remaining notes are on the crystal's structure and ground state.", "A real form can lie above another if it is made at high pressure or temperature. DFT can also misrank two forms, as r²SCAN puts rutile above anatase, and hcp Co above bcc."], "caution": "Some of these results are doubtful; see the notes after them.", "values": {"host_band_gap_eV": 1.34}, "structure": {"cell": {"a": 4.506, "c": 4.571}, "sites": [["Li", "1a", 0, 0, 0], ["Ba", "1d", "1/3", "2/3", 0.5], ["As", "1e", "2/3", "1/3", 0]], "relaxed_in": "r²SCAN+rVV10", "starting_structure": "a calculated one from the Materials Project"}, "ground_state": {"method": "r²SCAN+rVV10", "program": "our DFT code", "energy_above_hull_meV_per_atom": 44, "magnetic_order": "none"}, "notes_on_the_results": {"notes": ["VASP then ran DD-RSH-CAM on five of the defect's structures and on the perfect cell, with the atoms held. Those are the states that were stable in r²SCAN or might become so, with any other spin that lay lowest in PBEsol but that neither of the two could hold, and the hybrid hasn't tested any other charge. The valence-band top is the perfect cell's highest level, moved by r²SCAN's step from its k-point to the true top, and the gap of 1.3 eV is DD-RSH-CAM's by our DFT code. DD-RSH-CAM's share of exact exchange falls from 100% at short range to 12% at long range, which is the inverse of the crystal's electronic permittivity, and is half way between at 0.4 Å.", "The study in r²SCAN has these doubts. At a charge of 0 the electron settles on La, whose empty 4f levels r²SCAN puts too low, so that charge's energy and levels aren't settled. The hybrid ran only on its structures, so a level beside a charge of 0 isn't settled here either.", "As the Fermi level rises through the gap, the defect's charge seems to go from +1 to 0. (+1/0) isn't settled, and came out 1.24 eV above the valence-band top and 0.10 eV below the conduction-band bottom. No negative state was found to be stable in the gap (though the crossing (0/−1) lies only 0.09 eV inside the conduction band).", "Counting from the valence-band top, the study from r²SCAN+rVV10's energies, in HSE06's gap of 1.2 eV, has (+1/0) at 1.11 eV. That puts (+1/0) 0.12 eV below HSE06's conduction-band bottom. Not all of that study's levels are settled.", "At a charge of +1, it has 6 As at 3.28 Å, 6 Li at 3.44 Å and 8 Ba at 4.53 Å, where Ba had 6 Li at 3.46 Å, 6 As at 3.46 Å and 8 Ba at 4.51 to 4.57 Å. At a charge of 0, with one unpaired electron and 36% of the atoms' spin on one La, it has 6 Li at 3.26 to 3.50 Å, 6 As at 3.31 to 3.41 Å and 8 Ba at 4.38 to 4.61 Å, where Ba had 6 Li at 3.46 Å, 6 As at 3.46 Å and 8 Ba at 4.51 to 4.57 Å.", "The remaining notes are on the crystal's structure and ground state.", "The crystal lies 44 meV per atom above another structure of this formula, one built by analogy with a form of LiBaP, in space group P6_3/mmc.", "At its size, the gap in r²SCAN+rVV10 is typically 20 to 40% too narrow, by our tests, and can be under half the real one."]}, "run_times": {"this_property": ["Our DFT code, r²SCAN DFPT permittivity and Born charges with their ground state (3 atoms, 7×7×7 k-mesh, further k-points of its own for the field's response): 51 s on 4 vCPUs (AMD EPYC).", "Our DFT code, RPA@r²SCAN dielectric matrix at one q-point with its ground state (3 atoms, 2×2×2 k-mesh, 722 empty bands, 150 eV screening cutoff): 10 s on 4 vCPUs (Intel Xeon).", "Our DFT code, DD-RSH-CAM single point (3 atoms, 6×6×6 k-mesh): 25 s on 16 vCPUs (Intel Xeon).", "Our DFT code, DD-RSH-CAM's screened stand-in single point with band energies (3 atoms, 6×6×6 k-mesh, bands at 1 k-point): 12 s on 16 vCPUs (AMD EPYC).", "Our DFT code, r²SCAN single point, 2 runs (3 atoms): 7 s (5×5×5 k-mesh) and 7 s (8×8×8 k-mesh) on 4 vCPUs (AMD EPYC).", "Our DFT code, r²SCAN single point with band energies, 2 runs (3 atoms, 7×7×7 k-mesh): 7 s (bands at 3 k-points) and 11 s (bands at 133 k-points) on 4 vCPUs (AMD EPYC).", "Our DFT code, HSE06 single point with band energies (3 atoms, 6×6×6 k-mesh, bands at 1 k-point): 21 s on 16 vCPUs (AMD EPYC).", "Our DFT code, r²SCAN single point with band energies (3 atoms, 7×7×7 k-mesh, bands at 4 k-points): 8 s on 4 vCPUs (Intel Xeon).", "Our DFT code, r²SCAN DFPT Γ-point phonons, permittivity and Born charges with their ground state (3 atoms, 7×7×7 k-mesh, further k-points of its own for the field's response): 59 s on 4 vCPUs (Intel Xeon).", "pydefect, finite-size charge corrections, 27 runs: 2 to 3 s each on 4 vCPUs (AMD EPYC), summing to 55 s.", "Its runs, timed or not, include those on the perfect crystal, and the semilocal search for the defect's structures."]}}